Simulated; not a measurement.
{"formula": "MnFeIr2", "space_group": "P4/mmm", "property": "Mössbauer parameters", "of": {"nucleus": "193Ir"}, "method": {"name": "r²SCAN", "program": "dft", "known_error": "These runs use the DFT code's usual PAW data, as the ground state did."}, "notes": ["The hyperfine field rests on the calculated magnetic order, leaves out its orbital and dipolar parts, which can be as large, and isn't given as a value. It has hardly been tested at this nucleus, and may be several times off.", "Spin–orbit coupling is left out, which can move the gradients at and beside Ir. In our tests it moved some heavy elements' by next to nothing, and Bi's in Bi₂Se₃ by over half.", "The gradients are those of the magnetic state, whose order, uneven filling of the orbitals or slight distortion can give a site a gradient or an asymmetry that the structure's symmetry forbids.", "The remaining notes are on the crystal's structure and ground state.", "r²SCAN puts the magnetic metals Cr, Fe and Co too low in energy beside many of their compounds, so one that has been made can seem unstable, most of all where that element is among its competing phases.", "r²SCAN can give a metal moments that are too large, or that the real one lacks, and can choose the wrong order."], "structure": {"cell": {"a": 3.908, "c": 3.54}, "sites": [["Mn", "1a", 0, 0, 0], ["Fe", "1c", 0.5, 0.5, 0], ["Ir", "2e", 0, 0.5, 0.5]], "relaxed_in": "r²SCAN", "starting_structure": "a calculated one from the Alexandria database"}, "values": {"sites": {"Ir": {"isomer_shift_mm_per_s": 0.52, "quadrupole_splitting_mm_per_s": 2.25, "Vzz_1e21_V_per_m2": 14.2, "asymmetry": 0.41, "Vzz_axis": "along c", "contact_hyperfine_field_T": null}}}, "ground_state": {"method": "r²SCAN", "program": "dft", "energy_above_hull_meV_per_atom": 43, "magnetic_order": "ferrimagnetic"}, "notes_on_the_results": {"notes": ["The parameters are for atoms at rest. Velocities are for the γ ray of 73 keV. The splitting has the sign of eQVzz, for the ground level's tabulated quadrupole moment Q of +751 mb (Stone, IAEA, INDC(NDS)-0833, 2021).", "At Ir the calculation gives a contact hyperfine field of +13.3 T, counted as positive along the crystal's net spin moment.", "By Löwdin's projections in the DFT code, Ir's d orbitals hold 8.09 electrons, and dxy + dx²−y² − (dxz + dyz)/2 − dz² is −0.10, with z along the axis of Vzz. These counts move charge from anions to cations, so they compare only between sites with like neighbours, and to about 0.03 electron. A positive imbalance makes Vzz more positive, but uneven p orbitals, which aren't counted, often outweigh it.", "The isomer shift is against Ir metal, from the density at the nucleus by a straight line that is fitted to the measured shifts of 7 sites. So few sites make the known error itself unsure, and five of them are complex ions, which we calculated in salts of our own choice."]}, "run_times": {"this_property": ["r²SCAN single point with electric field gradients (4 atoms, 17,600 k-points, spin-polarised): 75 s on 16 vCPUs (Intel Xeon).", "r²SCAN single point with electric field gradients on a coarser k-mesh as a check (4 atoms, 7,200 k-points, spin-polarised): 98 s on 4 vCPUs (Intel Xeon).", "r²SCAN single point (4 atoms, 3,744 k-points, spin-polarised): 89 s on 4 vCPUs (AMD EPYC).", "Together these used 32 vCPU-minutes."]}}